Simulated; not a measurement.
{"formula": "Zr3SnP", "space_group": "Cmcm", "property": "Mössbauer parameters", "of": {"nucleus": "119Sn"}, "method": {"name": "r²SCAN", "program": "dft", "known_error": "In our tests its isomer shifts missed 27 measured ones by 0.12 mm/s on average, and its splittings were typically a quarter off, and too large for tin(II)."}, "notes": ["The parameters are for atoms at rest. Velocities are for the γ ray of 23.87 keV. The splitting has the sign of eQVzz, for the excited level's tabulated quadrupole moment Q of −132 mb (Stone, IAEA, INDC(NDS)-0833, 2021).", "The isomer shift is against CaSnO₃ or SnO₂, from the density at the nucleus by a straight line that is fitted to the measured shifts of 27 sites. How well it ranks similar crystals hasn't been tested.", "Spin–orbit coupling is left out, which can move the gradients at and beside Sn. In our tests it moved some heavy elements' by next to nothing, and Bi's in Bi₂Se₃ by over half."], "values": {"sites": {"Sn": {"isomer_shift_mm_per_s": 1.72, "quadrupole_splitting_mm_per_s": 0.23, "Vzz_1e21_V_per_m2": -2.76, "asymmetry": 0.26, "Vzz_axis": "along a"}}}, "structure": {"cell": {"a": 3.824, "b": 11.635, "c": 9.661}, "sites": [["Zr", "4c", 0, 0.0543, 0.25], ["Zr", "8f", 0, 0.3608, 0.055], ["Sn", "4c", 0, 0.7471, 0.25], ["P", "4a", 0, 0, 0]], "relaxed_in": "r²SCAN", "starting_structure": "a calculated one from the Open Quantum Materials Database"}, "ground_state": {"method": "r²SCAN", "program": "dft", "energy_above_hull_meV_per_atom": 69, "magnetic_order": "none"}, "notes_on_the_results": {"notes": ["By Löwdin's projections, Sn's valence shell holds 1.36 s and 3.21 p electrons, of which the p orbital along the axis of Vzz holds 1.04 electrons, and the two across it 1.08 each on average. These counts move charge from anions to cations, so they compare only between sites with like neighbours, and to about 0.03 electron. In our tests an imbalance of under 0.2 electron followed the gradient poorly. In a few test crystals an s electron was worth about +3.6 mm/s of shift, and a p electron −0.4."]}, "run_times": {"this_property": ["r²SCAN single point with electric field gradients, 2 runs (10 atoms): 13 s (864 k-points) and 33 s (1,800 k-points) on 16 vCPUs (Intel Xeon).", "r²SCAN single point (10 atoms, 432 k-points): 49 s on 4 vCPUs (Intel Xeon).", "Together these used 16 vCPU-minutes."]}}